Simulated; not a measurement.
{"formula": "Ba2MnTe3", "space_group": "Cmcm", "property": "orbital make-up of the electronic states", "method": {"name": "r²SCAN+rVV10, with Löwdin's projections of the states", "program": "our DFT code", "known_error": "In our tests on 61 crystals, our DFT code and VASP agreed within 0.05 eV on a centre and 1 point on a share nine times in ten, but another choice of orbitals often changes a share by 10 to 60% of itself, and typically moves a centre by 0.1 eV, or by 0.3 for an early metal's d and 0.7 for a metal's p."}, "notes": ["Our DFT code projects the states on free atoms' orbitals, made orthogonal by Löwdin's method, and our own script averages over energy, so counts and shares are approximate.", "A shell's centre is the mean energy of the middle 80% of its filled states, over all its element's atoms, and its marks are the means around their 10% and 90% points. Its count includes its share of the bonds, so a formally empty shell has one too.", "Energies are from the valence-band top, and states are counted down to −12 eV, or −17 for Ba 5p, Te 5s and Te 5p. A shell may have gaps between its marks, so its centre is a mean and needn't be a level. Weight in a distant band can pull a mark far out, and the centre too.", "The shares of the highest filled and the lowest empty state are means over any states that are degenerate with them. Those within 0.3 eV can differ, since a flatter band nearby can outweigh that state.", "The rest of the states lies in shells that aren't named, such as most elements' outer s, or in no orbital, as between the atoms. Most metals' empty p shells aren't projected on, so their neighbours' counts and shares take in part of that weight.", "The empty d shell of Ba is projected on for the shares, and not for the counts.", "The d shell of Ba is wide enough to take in part of the neighbours' states, so its weight in the filled states can be too high.", "These states are calculated without spin–orbit coupling, which would split Ba 5p and Te 5p.", "The remaining notes are on the crystal's structure and ground state.", "Without a U, the gap in r²SCAN+rVV10 of a compound with moments on an open d shell can be several times too narrow.", "With spin–orbit coupling a gap in r²SCAN+rVV10 is usually too narrow, so it needn't be nearer the real one than the gap without.", "r²SCAN+rVV10 can choose the wrong magnetic order, or give one to a crystal that really has none."], "caution": "The crystal's structure or ground state is in some doubt; see the notes after the results.", "structure": {"cell": {"a": 4.697, "b": 14.818, "c": 13.189}, "sites": [["Ba", "4a", 0, 0, 0], ["Ba", "4c", 0, 0.2514, 0.25], ["Mn", "4c", 0, 0.5385, 0.25], ["Te", "4c", 0, 0.9327, 0.25], ["Te", "8f", 0, 0.3495, 0.5876]], "relaxed_in": "r²SCAN+rVV10", "starting_structure": "a calculated one from the Open Quantum Materials Database"}, "values": {"filled_shells": {"Ba 5p": {"electrons_per_atom": 6.0, "centre_eV": -12.79, "lower_mark_eV": -13.1, "upper_mark_eV": -12.1}, "Mn 3d": {"electrons_per_atom": 5.4, "centre_eV": -2.77, "lower_mark_eV": -3.3, "upper_mark_eV": -0.9}, "Te 5s": {"electrons_per_atom": 1.9, "centre_eV": -9.81, "lower_mark_eV": -10.9, "upper_mark_eV": -9.0}, "Te 5p": {"electrons_per_atom": 5.2, "centre_eV": -1.38, "lower_mark_eV": -3.0, "upper_mark_eV": -0.3}}, "shares_within_0.3_eV_of_the_valence_band_top_percent": {"Te 5p": 76, "Mn 3d": 11, "Ba 5d": 9, "the rest": 3}, "shares_within_0.3_eV_of_the_conduction_band_bottom_percent": {"Ba 5d": 55, "Mn 3d": 26, "Te 5p": 4, "Te 5s": 1, "the rest": 13}, "shares_of_the_highest_filled_state_percent": {"Te 5p": 80, "Mn 3d": 13, "Ba 5d": 4, "the rest": 3}, "shares_of_the_lowest_empty_state_percent": {"Ba 5d": 66, "Mn 3d": 20, "Te 5p": 2, "Te 5s": 1, "the rest": 12}}, "ground_state": {"method": "r²SCAN+rVV10", "program": "our DFT code", "energy_above_hull_meV_per_atom": 57, "magnetic_order": "antiferromagnetic"}, "notes_on_the_results": {"notes": ["The highest energy at which Ba 5p holds most of the states is −12.46 eV, and the next band begins 1.80 eV above that.", "The remaining notes are on the crystal's structure and ground state.", "The crystal lies 57 meV per atom above another structure of this formula, a measured one (COD 7221357) in space group Pnma.", "The ground state's band edges weren't searched for again with spin–orbit coupling, so its gap with that may be too wide."]}, "run_times": {"this_property": ["Our DFT code, r²SCAN+rVV10 single point with density of states, 2 runs (24 atoms, 36 k-points, 280-point k-mesh for the density of states, spin-polarised): 8.9 to 9.0 min each on 16 vCPUs (AMD EPYC).", "Of these, the runs added for the analysis of the shells (methods run: r²SCAN+rVV10) used 2.4 vCPU-hours.", "Of these, the runs added for the analysis of the band edges (methods run: r²SCAN+rVV10) used 2.4 vCPU-hours.", "A calculation may also rest on runs that weren't added for it."]}}